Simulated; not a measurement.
{"formula": "YPd5Te", "space_group": "P4/mmm", "property": "relaxed structure and formation energy", "method": {"name": "r²SCAN", "program": "dft", "known_error": "On alloys and other crystals with few anions or none in our tests, it missed measured formation enthalpies by 0.05 eV per atom and volumes by 1.5% on average. Its competing phases and elements may have used any of our builds. Put on one zero, their energies agreed within 0.13 meV per atom in nine of ten, but about one magnetic run in fifty ended in another state."}, "notes": ["A learned potential took the relaxation's first steps, and DFT finished it. No distortion of lower symmetry was looked for, except any that an order of spins or orbitals brings, so the crystal may be unstable against one.", "The values with spin–orbit coupling rest on a further run, with no atom moved. All the others leave it out.", "The hull is built from a list of measured and predicted phases of these elements, in the same method. Most of those were relaxed by a learned potential and then loosely by DFT, which in a few left the potential's cell as it was.", "In our tests the cohesive energies of 22 transition metals missed by 0.4 eV per atom on average, and a compound carries its elements' errors in proportion.", "The states at the Fermi level are averaged over about 0.1 eV.", "A label such as Pd1 counts that element's sites, in the structure's order.", "The formation energy is relative to hcp Y (ferromagnetic in r²SCAN, unlike the real metal; the moments lower that metal by about 40 meV per Y atom), fcc Pd (ferromagnetic in r²SCAN, unlike the real metal; the moments lower that metal by about 10 meV per Pd atom) and trigonal Te.", "Our list of phases has no other structure of this formula, so none was compared."], "values": {"formation_energy_eV_per_atom": -0.638, "energy_above_hull_meV_per_atom": 14, "cohesive_energy_eV_per_atom": 4.48, "band_gap_eV": 0.0, "states_at_fermi_level_per_eV_per_atom": 0.39, "unenhanced_sommerfeld_coefficient_mJ_per_K2_per_mol_of_atoms": 0.92, "density_g_per_cm3": 9.69, "volume_Å3_per_atom": 18.32, "magnetic_order": "none", "formation_energy_with_spin_orbit_eV_per_atom": -0.629, "band_gap_with_spin_orbit_eV": 0.0, "states_at_fermi_level_with_spin_orbit_per_eV_per_atom": 0.39, "dimensions_of_bonding": 3, "is_polar": false, "nearest_neighbours_Å": {"Pd–Te": 2.68, "Pd–Pd": 2.89, "Y–Pd": 2.89}, "neighbours": {"Y": "12 Pd (8 at 2.89 and 4 at 2.96 Å) [cuboctahedron]", "Pd1": "8 Pd at 2.89 Å and 4 Y at 2.96 Å [cuboctahedron]", "Pd2": "2 Te at 2.68 Å, 2 Y at 2.89 Å and 7 Pd (2 at 2.89, 4 at 2.96 and 1 at 3.34 Å)", "Te": "8 Pd at 2.68 Å [TePd₈ cube]"}, "lowest_mixture_of_other_formulas": [{"formula": "YPd3", "space_group": "Pm-3m", "share_of_atoms": 0.571, "formation_energy_eV_per_atom": -0.883, "structure_is_from": "the Materials Project"}, {"formula": "Pd3Te2", "space_group": "R32", "share_of_atoms": 0.306, "formation_energy_eV_per_atom": -0.398, "structure_is_from": "OQMD"}, {"formula": "Pd5Te", "space_group": "C2/m", "share_of_atoms": 0.122, "formation_energy_eV_per_atom": -0.208, "structure_is_by_analogy": true}], "energy_above_that_mixture_meV_per_atom": 14}, "structure": {"cell": {"a": 4.187, "c": 7.315}, "sites": [["Y", "1a", 0, 0, 0], ["Pd", "1c", 0.5, 0.5, 0], ["Pd", "4i", 0, 0.5, 0.272], ["Te", "1d", 0.5, 0.5, 0.5]], "relaxed_in": "r²SCAN", "before_relaxation": {"source": "a calculated one from the Alexandria database", "space_group": "P4/mmm", "cell": {"a": 4.189, "c": 7.492}, "sites": [["Y", "1a", 0, 0, 0], ["Pd", "1c", 0.5, 0.5, 0], ["Pd", "4i", 0, 0.5, 0.2729], ["Te", "1d", 0.5, 0.5, 0.5]]}}, "notes_on_the_results": {"notes": ["The relaxed crystal is itself among the listed phases, one from Alexandria.", "No lower state came from starting with parallel spins."]}, "run_times": {"relaxation_and_ground_state": ["The learned potential PET-MAD, first guess at the structure, which DFT may not use (7 atoms): 15 s on 4 vCPUs (AMD EPYC).", "r²SCAN single point, 5 runs (7 atoms): from 8 s (294 k-points, light settings) to 12 s (720 k-points) on 4 vCPUs (Intel Xeon), summing to 47 s.", "r²SCAN relaxation (7 atoms, 294 k-points, 7 steps): 19 s on 4 vCPUs (Intel Xeon Platinum 8259CL).", "r²SCAN single point with band energies (7 atoms, 384 k-points, bands at 160 k-points): 3 s on one H100 GPU.", "r²SCAN single point with density of states (7 atoms, 144 k-points, 1,152-point k-mesh for the density of states): 8 s on 4 vCPUs (AMD EPYC 9R45).", "r²SCAN+SOC single point with density of states (7 atoms, 144 k-points, 1,152-point k-mesh for the density of states): 62 s on 4 vCPUs (Intel Xeon Platinum 8375C).", "Together these used 10 vCPU-minutes and 3 s of an H100."]}}